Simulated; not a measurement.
{"formula": "CaFeBN", "space_group": "P4/nmm", "property": "plasma frequency and Fermi velocity", "method": {"name": "r²SCAN", "program": "The DFT code and BoltzTraP2 26.3.1", "known_error": "In our tests on 28 metals, its plasma frequencies missed the measured ones by 13% in the median and were mostly too high, most of all in the magnets Fe and FeSn, at 1.7 and 2.6 times the measured."}, "notes": ["BoltzTraP2 interpolated the bands from 207 irreducible k-points. The sums over the Fermi surface are at 300 K, without spin–orbit coupling. The plasma frequency is Drude's, unscreened. All electrons are taken to have one mean free path λ, which isn't calculated. Correlations that make electrons heavier are left out.", "These are the figures of the magnetic order that is given, and can change much with that order.", "The remaining notes are on the crystal's structure and ground state.", "r²SCAN can give a metal moments that are too large, or that the real one lacks, and can choose the wrong order."], "caution": "The crystal's structure or ground state is in some doubt; see the notes after the results.", "structure": {"origin_choice": 2, "cell": {"a": 3.475, "c": 8.02}, "sites": [["Ca", "2c", 0.25, 0.25, 0.346], ["Fe", "2a", 0.75, 0.25, 0], ["B", "2c", 0.25, 0.25, 0.8222], ["N", "2c", 0.25, 0.25, 0.6519]], "relaxed_in": "r²SCAN", "starting_structure": "a calculated one from the Alexandria database"}, "values": {"plasma_frequency_eV": 2.63, "rms_fermi_velocity_1e5_m_per_s": 3.41, "resistivity_times_mean_free_path_1e-16_ohm_m2": 25.8, "lowest_plasma_frequency_eV": 2.22, "highest_plasma_frequency_eV": 2.81, "resistivity_times_mean_free_path_along_best_axis_1e-16_ohm_m2": 22.0, "resistivity_times_mean_free_path_along_worst_axis_1e-16_ohm_m2": 39.1, "spin_polarisation_of_current_percent": -61}, "ground_state": {"method": "r²SCAN", "program": "dft", "energy_above_hull_meV_per_atom": 95, "magnetic_order": "ferromagnetic"}, "notes_on_the_results": {"notes": ["The plasma frequency is 2.81 eV in the ab plane and 2.22 along c, with a root mean square of 2.63.", "The resistivity times λ is 22.0 × 10⁻¹⁶ Ω m² in the ab plane and 39.1 along c, with a harmonic mean of 25.8.", "The mean plasma frequency is 1.16 eV for the majority spin and 2.36 eV for the minority spin, which add in squares. In these sums the two spins have 0.05 and 0.22 states per eV and atom, with root-mean-square velocities of 3.46 and 3.40 × 10⁵ m/s. With one relaxation time, the current's spin polarisation is 61%, in favour of the minority spin.", "The remaining notes are on the crystal's structure and ground state.", "Without a U, r²SCAN may turn an insulating nitride with moments into a metal: in our tests HSE06 opened a gap of over 0.3 eV in 12 of 40 such metals."]}, "run_times": {"this_property": ["r²SCAN single point with band energies, 3 runs (8 atoms, 1,024 k-points, spin-polarised): from 10 s (bands at 84 k-points) to 15 s (bands at 320 k-points) on 16 vCPUs (AMD EPYC), summing to 38 s.", "BoltzTraP2, band interpolation and Boltzmann transport, 2 runs (8 atoms, 8 bands): 10 s (84 irreducible k-points) and 10 s (207 irreducible k-points) on 4 vCPUs (AMD EPYC).", "Together these used 11 vCPU-minutes."]}}